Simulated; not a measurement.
{"formula": "CaAu2Ga2", "space_group": "I4/mmm", "property": "orbital make-up of the electronic states", "method": {"name": "r²SCAN, with Löwdin's projections of the states", "program": "our DFT code", "known_error": "In our tests on 61 crystals, our DFT code and VASP agreed within 0.05 eV on a centre and 1 point on a share nine times in ten, but another choice of orbitals often changes a share by 10 to 60% of itself, and typically moves a centre by 0.1 eV, or by 0.3 for an early metal's d and 0.7 for a metal's p."}, "notes": ["Our DFT code projects the states on free atoms' orbitals, made orthogonal by Löwdin's method, and our own script averages over energy, so counts and shares are approximate.", "A shell's centre is the mean energy of the middle 80% of its filled states, over all its element's atoms, and its marks are the means around their 10% and 90% points. Its count includes its share of the bonds, so a formally empty shell has one too.", "Energies are from the Fermi level, and states are counted down to −12 eV, or −17 for Ga 4s and Ga 4p. A shell may have gaps between its marks, so its centre is a mean and needn't be a level. Weight in a distant band can pull a mark far out, and the centre too.", "Densities of states are of both spins, and are converged to about 5%, except beside narrow peaks and in dips. Those at the Fermi level are averaged over about 0.1 eV, so beside a steep edge they take in its tail.", "The rest of the states lies in shells that aren't named, such as most elements' outer s, or in no orbital, as between the atoms. Most metals' empty p shells aren't projected on, so their neighbours' counts and shares take in part of that weight.", "The empty d shell of Ca is projected on for the shares, and not for the counts.", "The d shell of Ca is wide enough to take in part of the neighbours' states, so its weight at the Fermi level can be too high.", "These states are calculated without spin–orbit coupling, which would split Au 5d."], "caution": "The crystal's structure or ground state is in some doubt; see the notes after the results.", "values": {"filled_shells": {"Au 5d": {"electrons_per_atom": 9.6, "centre_eV": -5.04, "lower_mark_eV": -6.3, "upper_mark_eV": -3.7}, "Ga 4s": {"electrons_per_atom": 1.3, "centre_eV": -6.73, "lower_mark_eV": -9.3, "upper_mark_eV": -1.4}, "Ga 4p": {"electrons_per_atom": 2.7, "centre_eV": -3.19, "lower_mark_eV": -6.9, "upper_mark_eV": -0.4}}, "states_at_the_fermi_level_per_eV_per_atom": 0.42, "mean_states_per_eV_per_atom_in_ranges_from_the_fermi_level": {"−1.5 to 0 eV": 0.41, "−0.3 to 0 eV": 0.42, "0 to 0.3 eV": 0.4, "0 to 1.5 eV": 0.34}, "shares_at_the_fermi_level_percent": {"Ga 4p": 50, "Ca 3d": 21, "Au 5d": 10, "Ga 4s": 6, "the rest": 12}, "states_at_the_fermi_level_per_eV_per_atom_of_its_element": {"Ca 3d": 0.44, "Au 5d": 0.11, "Ga 4s": 0.066, "Ga 4p": 0.52}}, "structure": {"cell": {"a": 4.481, "c": 10.16}, "sites": [["Ca", "2a", 0, 0, 0], ["Au", "4d", 0, 0.5, 0.25], ["Ga", "4e", 0, 0, 0.3775]], "relaxed_in": "r²SCAN", "starting_structure": "a calculated one from the Alexandria database"}, "ground_state": {"method": "r²SCAN", "program": "our DFT code", "energy_above_hull_meV_per_atom": 31, "magnetic_order": "none"}, "notes_on_the_results": {"notes": ["Within 1.5 eV of the Fermi level the density of states, per eV and atom and averaged over about 0.1 eV, is highest (0.50) at −1.45 eV. Within 1.5 eV of the Fermi level it is lowest (0.27) at the upper end of that range.", "The remaining notes are on the crystal's structure and ground state.", "The crystal lies 31 meV per atom above another structure of this formula, one built by analogy with a form of SrAu₂Ga₂, in space group P4/nmm."]}, "run_times": {"this_property": ["Our DFT code, r²SCAN single point with density of states, 2 runs (5 atoms, 9×9×9 k-mesh, 16×16×16 k-mesh for the density of states): 57 to 74 s each on 4 vCPUs (Intel Xeon).", "Of these, the runs added for the analysis of the shells (methods run: r²SCAN) used 4.9 vCPU-minutes.", "Of these, the runs added for the analysis of the Fermi level (methods run: r²SCAN) used 3.8 vCPU-minutes.", "A calculation may also rest on runs that weren't added for it."]}}